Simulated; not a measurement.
{"formula": "CaYRh2Zn", "space_group": "Imm2", "property": "Bader charges", "method": {"name": "r²SCAN, with Bader's analysis of the density", "program": "our DFT code", "known_error": "In our tests on over 100 crystals, our DFT code's and VASP's mean charges of an element differed by 0.01 e in the median, and by about 0.3 e at most, in perchlorates, where our DFT code's match a calculation with all the electrons."}, "notes": ["A Bader charge is not an oxidation state: in a salt it's usually smaller, and in an alloy it also counts how the atoms share the space.", "Our own script averages the atoms' charges, and gives any maximum of the density on a bond between two like atoms of a non-metal or metalloid to those atoms.", "Electrons between the atoms, as in an electride, count as an atom's unless the density has a maximum there."], "values": {"mean_charges_e": {"Ca": 1.31, "Y": 1.63, "Rh": -1.41, "Zn": -0.12}, "mean_basin_volumes_Å3": {"Ca": 13.2, "Y": 16.3, "Rh": 25.9, "Zn": 17.8}}, "structure": {"cell": {"a": 4.076, "b": 5.818, "c": 8.354}, "sites": [["Ca", "2a", 0, 0, 0], ["Y", "2a", 0, 0, 0.4048], ["Rh", "4d", 0, 0.2647, 0.7061], ["Zn", "2b", 0, 0.5, 0.2073]], "relaxed_in": "r²SCAN", "starting_structure": "a calculated one from the Open Quantum Materials Database"}, "ground_state": {"method": "r²SCAN", "program": "our DFT code", "energy_above_hull_meV_per_atom": 0, "magnetic_order": "none"}, "run_times": {"this_property": ["Our DFT code, r²SCAN single point with Bader charges (5 atoms, 864 k-points): 26 s on 4 vCPUs (AMD EPYC)."]}}